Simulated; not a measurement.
{"formula": "Zn4Se3S", "space_group": "P-43m", "property": "barrier to an ion's migration", "of": {"ion": "S", "charge": -2, "mechanism": "vacancy", "path": "the easiest"}, "method": {"name": "r²SCAN in a supercell, on paths from nudged elastic bands in the learned potential PET-MAD", "program": "The DFT code, with UPET 0.3.1 and ASE 3.30 for the paths", "known_error": "For doubly charged ions in crystals without moments we have compared only four barriers with measurements, which plain r²SCAN missed by 0.1 to 0.3 eV, three of them too low."}, "notes": ["Within one search, any second potential only recalculates the energies, with no atom moved, and its figures aren't given here.", "The remaining notes are on the crystal's structure and ground state.", "The gap in r²SCAN is typically 20 to 30% too narrow, by our tests."], "caution": "Some of these results are doubtful; see the notes after them.", "structure": {"cell": {"a": 5.597}, "sites": [["Zn", "4e", 0.2436, 0.2436, 0.2436], ["Se", "3c", 0, 0.5, 0.5], ["S", "1a", 0, 0, 0]], "relaxed_in": "r²SCAN", "starting_structure": "an ordered model of a disordered alloy, made by putting other elements into a structure from the Materials Project or the Crystallography Open Database and relaxing it with the learned potential PET-OMat"}, "values": {"barrier_eV": null}, "ground_state": {"method": "r²SCAN", "program": "dft", "energy_above_hull_meV_per_atom": 7, "magnetic_order": "none"}, "notes_on_the_results": {"notes": ["No barrier is given, since with the charge of S as a simple ion, the vacancy's supercell has no gap left, so either that isn't its charge or the supercell is too small.", "The search ran in the learned potential PET-MAD, in a supercell of 64 atoms that repeats every 11.2 Å, with the crystal's lattice held. The vacancy is made by removing S²⁻, against a uniform background charge.", "Energies are counted from the vacancy's lowest form, and the potential's values, in the same supercell, are in brackets. Those come from structures that the potential relaxed and DFT didn't. The hop calculated in r²SCAN is one of 5.60 Å along ⟨100⟩, with its saddle at 0.91 eV (4.36).", "For the saddle at 0.91 eV, DFT's energy is that of a structure which the potential relaxed and DFT didn't. The potential's own energies, on structures that it relaxed and DFT didn't, give 4.36 eV in this supercell. Taken as they stand, DFT's give a path in all three directions at 0.91 eV. That figure fails a check, so it may be far off, and doesn't count as a value.", "The potential's own figures are also in doubt, since the top of a hop that may decide the barrier changes from 4.36 to 2.99 eV between supercells of 64 and 256 atoms."]}, "run_times": {"this_property": ["The learned potential PET-MAD, relaxations and nudged elastic bands for a vacancy's hops (63 atoms, at least 2 paths, minima and saddles relaxed again with 255 atoms): 6.8 min on 16 vCPUs (Intel Xeon).", "The learned potential PET-MAD, finite-difference Hessian to precondition DFT's steps, 2 runs (63 atoms): 39 to 42 s each on 4 vCPUs (Intel Xeon).", "r²SCAN single point, 3 runs (63 atoms, 1 k-point, charged cell): 19 to 26 s each on 4 vCPUs (AMD EPYC), summing to 70 s.", "Together these used 2.0 vCPU-hours."]}}